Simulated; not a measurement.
{"formula": "SrCuBi2", "space_group": "I4/mmm", "property": "Bader charges", "method": {"name": "r²SCAN+rVV10, with Bader's analysis of the density", "program": "our DFT code", "known_error": "In our tests on over 100 crystals, our DFT code's and VASP's mean charges of an element differed by 0.01 e in the median, and by about 0.3 e at most, in perchlorates, where our DFT code's match a calculation with all the electrons."}, "notes": ["Sites are numbered by element in the order of the structure's list, and are given only where an element's atoms differ by 0.05 e or more.", "A Bader charge is not an oxidation state: in a salt it's usually smaller, and in an alloy it also counts how the atoms share the space.", "Our own script averages the atoms' charges, and gives any maximum of the density on a bond between two like atoms of a non-metal or metalloid to those atoms.", "Electrons between the atoms, as in an electride, count as an atom's unless the density has a maximum there.", "The values leave out spin–orbit coupling."], "values": {"mean_charges_e": {"Sr": 1.36, "Cu": -0.15, "Bi": -0.6}, "charges_of_unlike_sites_e": {"Bi1": -0.53, "Bi2": -0.67}, "mean_basin_volumes_Å3": {"Sr": 19.8, "Cu": 16.9, "Bi": 36.8}}, "structure": {"cell": {"a": 4.58, "c": 21.053}, "sites": [["Sr", "4e", 0, 0, 0.1302], ["Cu", "4d", 0, 0.5, 0.25], ["Bi", "4c", 0, 0.5, 0], ["Bi", "4e", 0, 0, 0.3187]], "relaxed_in": "r²SCAN+rVV10", "starting_structure": "a calculated one from the Open Quantum Materials Database"}, "ground_state": {"method": "r²SCAN+rVV10", "program": "our DFT code", "energy_above_hull_meV_per_atom": 91, "magnetic_order": "none"}, "run_times": {"this_property": ["Our DFT code, r²SCAN+rVV10 single point with Bader charges (8 atoms, 512 k-points): 60 s on 4 vCPUs (Intel Xeon)."]}}